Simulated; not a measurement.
{"formula": "Rb2ZrF6", "space_group": "P-3m1", "property": "the electronic and static permittivities, Born charges and optical vibrations at Γ", "method": {"name": "the dielectric response, starting from the crystal as relaxed in HSE06+D3", "program": "our DFT code", "run_in": "HSE06+D3", "as_run": ["Our DFT code calculated the response to a field and the vibrations at Γ by perturbation theory in HSE06+D3, for the relaxed crystal."], "by_quantity": ["birefringence: HSE06+D3, of the electrons alone, at long wavelengths; in size", "refractive index: HSE06+D3, of the electrons alone, at long wavelengths"], "in_general": "Perturbation theory gives the electronic permittivity and, except in most magnets, the Born charges. Where it can't take the ground state's functional, another stands in. Harmonic vibrations give the ions' part. Against measurements, r²SCAN's electronic permittivity was typically 5% off (HSE06's 2%), at worst 31% high or 66% low, and the top frequency 3%. Across 120 crystals, r²SCAN's static permittivity was typically 4% off below 20, and 21% above. Our DFT code gives the electrons' response and force constants. A repeat uses VASP. Our own scripts take slopes where runs give only forces or Berry phases, impose symmetry and sum rules, find the modes, and apply Gonze and Lee's formulas."}, "notes": ["Our DFT code calculated the response to a field and the vibrations at Γ by perturbation theory in HSE06+D3, for the relaxed crystal."], "values": {"electronic_permittivity": 2.11, "static_permittivity": 7.8, "refractive_index": 1.452, "birefringence": 0.017, "lowest_optical_vibration_at_Γ_in_cm⁻¹": 37, "highest_vibration_at_Γ_without_the_longitudinal_shift_in_cm⁻¹": 589, "highest_vibration_at_Γ_with_the_longitudinal_shift_in_cm⁻¹": 590}, "structure": {"cell": {"a": 6.098, "c": 4.749}, "sites": [["Rb", "2d", "1/3", "2/3", 0.3044], ["Zr", "1a", 0, 0, 0], ["F", "6i", 0.1592, 0.8408, 0.7698]], "relaxed_in": "HSE06+D3", "starting_structure": "a measured one from the Crystallography Open Database"}, "notes_on_the_results": {"notes": ["Electronic permittivity ε∞, with the ions held: 2.13 in the plane of a and b and 2.08 along c, with a mean of 2.11. Well below the gap and above the vibrations, the mean gives a refractive index of 1.452, and the birefringence is 0.017, with the lower index for a field along c.", "Born charges in e, as means over directions: Rb +1.28, Zr +4.38, F −1.16 (principal values −1.85, −0.83 and −0.78).", "Static permittivity, with the ions free and the cell held: 7.81 in the plane of a and b and 7.83 along c, with a mean of 7.82. Of the 5.71 that the ions add to the mean, 2.91 comes from the vibration at 91 cm⁻¹ (kinetic energy 53% Rb, 35% F and 12% Zr), 1.18 from that at 86 cm⁻¹ (54% Rb, 29% F and 17% Zr) and 0.52 from that at 167 cm⁻¹ (64% F and 36% Zr). The polar vibrations' mean frequency, weighted by what each adds and taken over inverse squares, is 103 cm⁻¹.", "Optical vibrations at Γ, without the longitudinal shift, in cm⁻¹: 37, 74, 76 (×2), 86*, 88 (×2), 91* (×2), 147* (×2), 153, 167*, 220* (×2), 234 (×2), 255, 468 (×2), 495*, 504* (×2), 589. Those marked * are infrared-active. The lowest one's kinetic energy is 100% F, and the highest one's 100% F. With the field that a long polar wave brings, the highest frequency in any direction is 590 cm⁻¹, and that vibration's kinetic energy is 68% F and 32% Zr."]}, "run_times": {"this_calculation": ["Our DFT code, HSE06+D3 DFPT Γ-point phonons with their ground state (9 atoms, 80 k-points): 4.8 min on 16 vCPUs (AMD EPYC).", "Our DFT code, HSE06 single point (9 atoms, 18 k-points): 9 s on 16 vCPUs (Intel Xeon).", "Our DFT code, HSE06 DFPT permittivity and Born charges with their ground state (9 atoms, 18 k-points, 32-point k-mesh for the field's response in a reduced basis, 3×3×3 k-mesh for the exact exchange in that response): 6.8 min on 32 vCPUs (AMD EPYC).", "Together these used 4.9 vCPU-hours."]}}